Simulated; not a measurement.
{"formula": "Rb2UO2Cl4·2H2O", "space_group": "P-1", "property": "surface energy and band edges", "of": {"face": "(0 0 1)", "termination": "H (out of ClH), with OH at 0.64 Å, Cl (out of ClH) at 2.30 Å and Rb at 2.92 Å beneath it as cut"}, "method": {"name": "r²SCAN on a slab, with HSE06 for the band edges that are marked so", "program": "dft", "known_error": "In our tests on ten faces, ionisation energies were on average 0.4 eV off in HSE06 and 0.8 in r²SCAN, and up to 1.1 and 1.7 too low (MgO), and seven faces' affinities 0.3 and 0.4 eV off on average, and up to 0.9 and 1.2; the surface energy is untested."}, "notes": ["The cut isn't flat, but goes round some atoms.", "The cut breaks 4.8 Rb–Cl (3.45 Å) and 4.8 Rb–O (2.96 Å) bonds per nm², besides 9.7 H–Cl (2.38 to 2.41 Å) contacts, for the two new faces together.", "The slab is bare and stoichiometric. A learned potential (PET-OMat) chose its cut and starting positions, from which r²SCAN relaxed it, with its middle held. A reconstruction may have been missed.", "The remaining notes are on the crystal's structure and ground state.", "Where empty 5f levels set the gap, that in r²SCAN can be far narrower than a hybrid functional's, and we haven't tested it against measurement.", "With spin–orbit coupling a gap in r²SCAN is usually too narrow, so it needn't be nearer the real one than the gap without."], "caution": "Some of these results are doubtful; see the notes after them.", "structure": {"cell": {"a": 6.834, "b": 6.916, "c": 7.444, "alpha": 91.94, "beta": 100.98, "gamma": 118.91}, "sites": [["Rb", "2i", 0.4301, 0.7588, 0.2571], ["U", "1a", 0, 0, 0], ["O", "2i", 0.2497, 0.9836, 0.9882], ["O", "2i", 0.2502, 0.7701, 0.5767], ["H", "2i", 0.1017, 0.7586, 0.5691], ["H", "2i", 0.2536, 0.6684, 0.6615], ["Cl", "2i", 0.1692, 0.3831, 0.8588], ["Cl", "2i", 0.2074, 0.2236, 0.3431]], "relaxed_in": "r²SCAN", "starting_structure": "a measured one from the Crystallography Open Database", "slab": {"atoms": 45, "thickness_A": 21.7, "surface_cell": {"a": 6.92, "b": 6.83, "gamma": 61.1}}}, "values": {"surface_energy_J_per_m2": 0.19, "ionisation_energy_eV": 7.81, "electron_affinity_eV": 5.2, "ionisation_energy_hse06_eV": 8.59, "electron_affinity_hse06_eV": 4.32, "gap_at_face_eV": 2.6, "tensile_surface_stress_averaged_over_directions_N_per_m": 0.0, "outer_atoms_move_out_from_slab_middle_A": {"H": -1.0}}, "ground_state": {"method": "r²SCAN", "program": "dft", "energy_above_hull_meV_per_atom": 0, "magnetic_order": "none"}, "notes_on_the_results": {"notes": ["Relaxing moves H atoms by up to 1.4 Å, so the values are of a face that has rearranged, and may no longer end as it was cut.", "The band edges in HSE06 rest on its gap for the crystal, of 4.27 eV. Spin–orbit coupling, which is left out, may narrow this gap, as it does those of UO₃'s forms by 0.4 to 1.0 eV (Wei et al., 2025). Without it, HSE06's gaps for four of those are 0.3 to 1.3 eV wider than the measured ones. A uranyl group also absorbs light from about 2.5 eV (Skrodzki et al., 2018, Sci. Rep. 8, 11629), by an excitation within the group, which a band gap leaves out.", "The values leave out spin–orbit coupling, which takes the crystal's gap from 2.60 to 2.34 eV, and can move both band edges.", "Another cut of this face gives 0.13 J/m²."]}, "run_times": {"this_property": ["The learned potential PET-OMat, first guess at the structure, which DFT may not use (15 atoms): 7 s on 4 vCPUs (AMD EPYC).", "The learned potential PET-OMat, screening and relaxations of candidate slabs, 3 runs (at most 128 atoms): from 99 s (1 face) to 8.5 min (14 faces) on 16 vCPUs, summing to 13 min.", "r²SCAN relaxation in a fixed cell, 8 runs (9 k-points, cell with vacuum): from 23 s (30 atoms, 6 steps) to 59 s (45 atoms, 7 steps) on 16 vCPUs, summing to 4.9 min.", "r²SCAN single point, 8 runs (9 k-points, cell with vacuum): from 10 s (30 atoms) to 24 s (45 atoms) on 16 vCPUs, summing to 2.1 min.", "r²SCAN single point, 7 runs: from 16 s (15 atoms, 36 k-points) to 37 s (30 atoms, 4 k-points, cell with vacuum) on 4 vCPUs (Intel Xeon), summing to 3.0 min.", "r²SCAN single point with band energies, 4 runs (45 atoms, 9 k-points, bands at 20 k-points, cell with vacuum): 20 to 57 s each on 16 vCPUs, summing to 2.7 min.", "r²SCAN single point with band energies, 2 runs (15 atoms, bands at 1 k-point): 15 s (3×3×3 k-mesh) and 22 s (48 k-points) on 4 vCPUs (Intel Xeon).", "HSE06 single point with band energies (15 atoms, 48 k-points, bands at 2 k-points): 2.6 min on 16 vCPUs (AMD EPYC).", "HSE06 single point, 4 runs (30 atoms, 4 k-points, cell with vacuum): 5.4 to 7.7 min each on 16 vCPUs, summing to 26 min.", "Together these used 14 vCPU-hours.", "These runs were for 4 cuts of its faces together."]}}